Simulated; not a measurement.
{"formula": "BaIr2Al9", "space_group": "P6/mmm", "property": "dilute substitutional solute", "of": {"solute": "Hf"}, "method": {"name": "r²SCAN supercell, relaxed in a fixed cell and corrected for its strain", "program": "dft", "known_error": "In pure non-magnetic metals, plain r²SCAN missed 22 measured heats of solution by 0.13 eV on average and up to 0.5, 32 changes of volume by 0.6 Å³ and up to 3.8, with transition metals' the worst, and 18 bindings with a vacancy by 0.07 eV and up to 0.2, and all three heats at saturation were 0.3 to 0.7 eV too high; no compound was checked."}, "notes": ["One atom of Hf took the place of one of Al or Ba or Ir in a supercell of 72 atoms that repeats every 11.5 Å, and the atoms were relaxed in the fixed cell. Each of four unlike sites was calculated.", "Only the kinds of vacancy beside the solute were calculated, and the host's commonest may be another.", "An element's sites are numbered in the order in which the structure lists them.", "The values leave out spin–orbit coupling."], "values": {"replaces": "Al", "site": ["Al", "3f", 0.5, 0, 0], "heat_of_solution_from_its_element_eV": 0.89, "chemical_potential_of_the_replaced_atom_for_that_heat_from_its_element_eV": -0.39, "heat_of_solution_at_saturation_eV": 2.05, "change_of_volume_Å3_per_solute_atom": 13.2, "strongest_binding_with_a_neighbouring_vacancy_eV": 1.35, "that_vacancy_is_of": "Ir"}, "structure": {"cell": {"a": 8.137, "c": 4.065}, "sites": [["Ba", "1a", 0, 0, 0], ["Ir", "2c", "1/3", "2/3", 0], ["Al", "3f", 0.5, 0, 0], ["Al", "6m", 0.2136, 0.4272, 0.5]], "relaxed_in": "r²SCAN", "starting_structure": "a calculated one from the Open Quantum Materials Database"}, "ground_state": {"method": "r²SCAN", "program": "dft", "energy_above_hull_meV_per_atom": 0, "magnetic_order": "none"}, "notes_on_the_results": {"notes": ["Its heat of solution on Al1 is 0.89 eV, counted from hcp Hf (space group P6_3/mmc). That is for the growth of the host that favours the solute most, with a chemical potential, counted from the element at 0 K, of −0.39 eV for Al, in equilibrium with solid BaIr₂Al₅ from Alexandria. The heat would be 0.94 eV on Al2, 2.12 eV on Ba and 2.78 eV on Ir, in the growth that favours each. So those differences needn't be site preferences. The Hf prefers the site of Al1 to that of Ba by 2.43 eV where the host is grown poorest in Al, the site of Al1 to that of Ba by 0.87 eV where it is poorest in Ba, and the site of Al1 to that of Ba by 0.88 eV where it is poorest in Ir. At saturation the heat on Al1 is 2.05 eV, with chemical potentials, counted from the elements at 0 K, of −1.06 eV for Hf and −0.29 eV for Al, in equilibrium with solid Ba₂₁Al₄₀ from the Materials Project, solid Hf₂Ir₃Al₉ (structure by analogy) and solid Ba₇Al₁₀ from the Materials Project. That heat depends on how stable solid Hf₂Ir₃Al₉ really is, for which only a predicted structure was used. The higher the heat at saturation, the less dissolves.", "With the Hf on Al1, relaxing moves the nearest atoms: 2 Ir by 0.18 Å outwards. The Hf stays on the site, and as nearest neighbours has 2 Ir at 2.53 Å and 8 Al at 2.96 Å. By the cell's stress and the host's bulk modulus, each atom of Hf would swell the crystal by 13.2 Å³, or 68% of a mean atom's volume. For the fixed cell's strain, 0.03 eV has been taken off its energy there. For a large misfit, larger cells changed the heats by up to 0.2 eV in our three tests, and may change them by more. This state has no moments, and no run started with one on the solute.", "On Al2 the Hf would change the volume by +8.8 Å³, and has 2 Ir at 2.64 Å and 8 Al at 2.96 to 3.01 Å. On Ba it would change the volume by −5.7 Å³, ends 1.50 Å off the site, and has 7 Al at 2.82 to 3.18 Å. On Ir it would change the volume by +12.9 Å³, and has 9 Al at 2.47 to 2.76 Å.", "Its binding energy with a vacancy of Ir at 2.35 Å is 1.35 eV, so they attract. There the Hf, which is on Al1, moves 0.78 Å towards the empty site, which is 33% of the way. With other neighbours it is 0.49 eV for Al2 at 2.92 Å. Each is counted from the solute and the vacancy in cells of their own, with every cell corrected for its strain. With the vacancy of Ir at 2.35 Å, the Hf has gone 33% of the way to that site, and the pair might part more easily by leaving it there. A lone vacancy takes 1.65 eV on Ir and 1.87 eV on Al2, in the growth for which the heat of solution is given. No binding was calculated with the Hf on Al2, where its heat is within 0.1 eV of the lowest.", "No site between the atoms was calculated. Each cell was relaxed again after the Hf, or a lone vacancy's neighbour, had been pushed 0.3 Å off its place, so that no symmetry could hold it. That lowered the cell's energy by 0.97 eV for the lone Hf on Ba, and the results above are for that form. A lower form may still have been missed. Zero-point motion and the entropy of vibrations are left out."]}, "run_times": {"this_property": ["Choice of a supercell: 2 s on 16 vCPUs (AMD EPYC).", "r²SCAN single point, 3 runs (12 atoms, 750 k-points): 23 to 49 s each on 4 vCPUs (Intel Xeon), summing to 96 s.", "r²SCAN single point, 18 runs: from 31 s (71 atoms, 3×3×3 k-mesh, spin-polarised) to 6.0 min (72 atoms, 5×5×5 k-mesh) on 16 vCPUs, summing to 53 min.", "r²SCAN relaxation in a fixed cell, 27 runs (3×3×3 k-mesh): from 28 s (72 atoms, 4 steps) to 18 min (72 atoms, spin-polarised, 14 steps) on 16 vCPUs, summing to 62 min.", "Together these used 31 vCPU-hours.", "Its runs, timed or not, include those on the perfect crystal, but not any shared ones behind its elements' energies and its competing phases."]}}